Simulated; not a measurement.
{"formula": "C8H4MnO4", "space_group": "P2/c", "property": "band gap", "method": {"name": "HSE06, without phonons or spin–orbit coupling", "program": "dft", "known_error": "In our tests on eight chalcogenides of divalent manganese, HSE06 missed the measured gap by 0.3 eV on average, and was about 1 eV too narrow in the one oxide."}, "notes": ["Whether the gap is direct is judged in the zone of the magnetic cell, which is twice as large as the crystal's primitive cell and folds its bands.", "Excitations within a partly filled d shell can absorb light far below this gap.", "The remaining notes are on the crystal's structure and ground state.", "r²SCAN+rVV10 can choose the wrong magnetic order, or give one to a crystal that really has none."], "structure": {"cell": {"a": 4.643, "b": 13.312, "c": 6.166, "beta": 114.97}, "sites": [["Mn", "2e", 0, 0.0548, 0.25], ["H", "4g", 0.2707, 0.492, 0.9076], ["H", "4g", 0.4499, 0.3292, 0.4378], ["C", "4g", 0.1541, 0.4211, 0.8384], ["C", "4g", 0.1568, 0.239, 0.8396], ["C", "4g", 0.3082, 0.3308, 0.9252], ["C", "4g", 0.3441, 0.1477, 0.9603], ["O", "4g", 0.2015, 0.0697, 0.9876], ["O", "4g", 0.3598, 0.1547, 0.4576]], "relaxed_in": "r²SCAN+rVV10", "starting_structure": "a measured one from the Crystallography Open Database"}, "values": {"band_gap_eV": 3.48, "gap_type": "indirect, but nearly direct", "least_direct_gap_eV": 3.5}, "ground_state": {"method": "r²SCAN+rVV10", "program": "dft", "energy_above_hull_meV_per_atom": 187, "band_gap_eV": 1.95, "magnetic_order": "antiferromagnetic"}, "run_times": {"this_property": ["HSE06 single point with band energies (68 atoms, 12 k-points, bands at 7 k-points, spin-polarised): 1.7 min on 32 vCPUs (AMD EPYC)."]}}